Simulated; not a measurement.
{"step": "Si–H + HF → Si–F + H₂", "site": "a dangling bond on Si, backed by two Ge and one Si", "place": "0.6 Å into the Si₀.₇₅Ge₀.₂₅ from interface 4, the lower (001) face of Si₀.₇₅Ge₀.₂₅ under SiO₂", "stack": "HfO₂/SiO₂ on Si₀.₇₅Ge₀.₂₅(001)", "series": ["a molecule that takes the H off one passivated site (at H116, a dangling bond on Si, backed by two Ge and one Si) in a stack of HfO₂/SiO₂ on Si₀.₇₅Ge₀.₂₅(001), by the molecule", "the step X–H + HF → X–F + H₂ (X is the site's own atom), at the dangling bonds in a stack of HfO₂/SiO₂ on Si₀.₇₅Ge₀.₂₅(001)"], "model": "The clean cell has 289 atoms and is 10.9 × 10.9 Å in the plane. It repeats 16 Å of Si₀.₇₅Ge₀.₂₅, 6 Å of amorphous SiO₂, 10 Å of amorphous HfO₂ and 6 Å of amorphous SiO₂, with no vacuum. The cell is a periodic stack of 16 Å of Si₀.₇₅Ge₀.₂₅(001), at Si's r²SCAN lattice in the plane, and 10 Å of amorphous HfO₂, of about 9.5 g/cm³, with 6 Å of amorphous SiO₂ between them on each side. The alloy is ordered, and its outermost plane on each face is all Si. The channel's two faces have 24 Si–O and 4 Si–H bonds, and 2 Si–Si between their own atoms. The film has just enough oxygen to close every shell. The learned potentials NEP89 and PET-MAD melted the film and cooled it over about 160 ps, with restraints that kept the faces' chosen bonds, the layers and a small dipole, and kept it from crystallising. It was chosen from several such quenches for a clean gap and a weak field in the channel, in r²SCAN, as HfO₂/SiO₂ on Si(001), whose elements were then changed. r²SCAN made and undid 12 defects in it, to let it settle, and relaxed its atoms and its period. A real interface has many local structures, and this is only one model.", "method": "Plane-wave PAW DFT in our DFT code, with waves that fade out about a cutoff of 510 eV and end at 561, the one k-point (¼, ¼, ¼) and 0.01 eV of Gaussian smearing. A model of springs sketched routes for this step, with its possible partners and the sides from which they meet. A learned potential followed those, and proposed 2 routes. The meta-GGA r²SCAN took a single point at each one's top, and relaxed the ends of each, with all atoms free in a fixed lattice. It ran a climbing-image nudged elastic band of five inner images on 1 of them. The screened hybrid HSE06 then relaxed that route's ends and band again. The values in the double range-separated hybrid HISS are single points on HSE06's structures. The values in r²SCAN+rVV10 and the GGA RPBE are single points on r²SCAN's structures. The periodic images of each stage's fitted dipole are removed by this study's own model of layered dielectrics. Every functional's start, top and end were solved with a search for lower electronic states. This is one step at one site of one model, and another mechanism can be lower. The energies have no vibrations, tunnelling or temperature.", "known_errors": "Against 10 measured activation energies of H₂'s reaction with dangling bonds and of the H's loss, with zero-point terms, HSE06 was 0.35 eV off on average (16% of their size). That missed our marks, but beat predicting no change between like cases. The others' mean misses were: HISS 0.36 eV (17%), r²SCAN 0.39 eV (18%). At the Si and Ge of a channel, its barriers counted from H₂ in the gas were on average 0.33 eV too low (21%), and its energies to free an H atom 0.48 eV too high (18%). Some of the measured barriers count from H₂ dissolved in the oxide, which could move that first error by 0.1 eV (6%) either way. Those are all in Si, SiGe, SiC or SiO₂, and no other material's, passivant's or step's energy was checked. In 162 cases drawn at random, a wider search from another seed found a top over 0.1 eV lower in r²SCAN for 11, by up to 1.05 eV (65% of its barrier). In 124 cases, VASP's r²SCAN barrier on the same structures differed by 0.01 eV on average (0.9%). A site alone was relaxed once from the clean stack's structure, with no search for lower forms. ", "notes": ["In r²SCAN another route's end, with the products placed otherwise, lies 0.05 eV under this one's, so the barrier from there is that much higher."], "conventions": "The reaction energy is the end's less the start's. Each is this route's own local minimum, with the reactants or the products side by side, and their lowest form can lie well under it. Atoms keep their numbers in the clean stack, but for added ones and the site's own H, which follow those, and z runs across the layers. Each near atom is given in one periodic image, so a bond may cross the cell's edge. An IAO charge is an atom's charge in our DFT code's intrinsic atomic orbitals.", "bonds_in_HSE06": {"broken": ["Si6–H290", "F291–H292"], "formed": ["Si6–F291", "H290–H292"]}, "barrier_eV": {"HSE06": 1.73, "HISS": 1.86, "r²SCAN": 1.64, "r²SCAN+rVV10": 1.64, "RPBE": 1.47}, "reverse_barrier_eV": {"HSE06": 1.87, "HISS": 2.06, "r²SCAN": 1.88, "r²SCAN+rVV10": 1.88, "RPBE": 1.64}, "reaction_energy_eV": {"HSE06": -0.14, "HISS": -0.19, "r²SCAN": -0.24, "r²SCAN+rVV10": -0.23, "RPBE": -0.17}, "eV over the neutral passivated site alone and HF in the gas": {"start": {"HSE06": 0.03, "HISS": -0.02, "r²SCAN": -0.17, "r²SCAN+rVV10": -0.33, "RPBE": 0.46}, "top": {"HSE06": 1.76, "HISS": 1.84, "r²SCAN": 1.47, "r²SCAN+rVV10": 1.31, "RPBE": 1.94}, "end": {"HSE06": -0.11, "HISS": -0.21, "r²SCAN": -0.41, "r²SCAN+rVV10": -0.57, "RPBE": 0.3}}, "eV over the neutral passivated site alone and H₂ in the gas": {"start": {"HSE06": 0.65, "HISS": 0.64, "r²SCAN": 0.68, "r²SCAN+rVV10": 0.57, "RPBE": 0.99}, "top": {"HSE06": 2.38, "HISS": 2.51, "r²SCAN": 2.32, "r²SCAN+rVV10": 2.21, "RPBE": 2.47}, "end": {"HSE06": 0.51, "HISS": 0.45, "r²SCAN": 0.44, "r²SCAN+rVV10": 0.34, "RPBE": 0.83}}, "reaction_energy_between_the_separated_parts_eV": {"HSE06": -0.62, "HISS": -0.67, "r²SCAN": -0.84, "r²SCAN+rVV10": -0.9, "RPBE": -0.53}, "agreement_of_the_functionals": {"spread_of_the_barrier": "0.39 eV, or 23% of HSE06's barrier", "all_give_the_reaction_energy_one_sign": true}, "paths": {"HSE06": {"distance_along_it_angstrom": [0.0, 1.53, 3.14, 4.54, 6.03, 6.93, 7.65], "uncorrected_energy_eV": [0.0, 0.34, 1.72, 0.74, 0.13, -0.11, -0.15], "lengths_angstrom": {"Si6–H290": [1.47, 1.47, 1.65, 2.05, 2.48, 2.89, 3.19], "Si6–F291": [2.91, 2.69, 1.98, 1.64, 1.62, 1.61, 1.61], "H290–H292": [2.87, 2.08, 0.93, 0.75, 0.74, 0.74, 0.74], "F291–H292": [0.96, 0.93, 1.27, 1.96, 2.3, 2.55, 2.63]}}, "r²SCAN": {"distance_along_it_angstrom": [0.0, 1.68, 3.27, 4.73, 6.32, 7.54, 7.63], "uncorrected_energy_eV": [0.0, 0.37, 1.63, 0.61, -0.03, -0.25, -0.25], "lengths_angstrom": {"Si6–H290": [1.47, 1.47, 1.65, 2.09, 2.52, 3.21, 3.2], "Si6–F291": [2.91, 2.69, 2.0, 1.64, 1.62, 1.62, 1.62], "H290–H292": [2.86, 2.1, 0.93, 0.75, 0.74, 0.74, 0.74], "F291–H292": [0.97, 0.93, 1.27, 1.98, 2.46, 2.61, 2.61]}}}, "hydrogen's_vibrations_in_r²SCAN": {"moving_atoms_with_all_others_held": ["H290", "H292"], "harmonic_modes_per_cm": {"start": [573, 659, 818, 1002, 2294, 2923], "top": ["744i", 303, 1015, 1191, 1745, 2190], "end": [245, 279, 449, 525, 578, 4368]}, "zero_point_energy_to_add_eV": {"barrier": {"H": -0.113, "D": -0.08}, "reverse_barrier": {"H": 0.0, "D": 0.0}, "reaction_energy": {"H": -0.113, "D": -0.08}}}, "rates": {"about": "Estimates as (kT/h) exp(−barrier/kT), with any zero-point term above, and with no entropy or tunnelling. They are for atoms that already lie as at that end, so the supply of a reactant isn't in them. A barrier under 0.15 eV has none, nor has a path with no top between its ends, or an end that is held or that lies over a dip. The isotope ratio is from the harmonic partition functions of the modes above. An error of 0.1 eV is a factor of 18 at 125 °C, and of 6 at 400 °C.", "forward at 125 °C": {"log10_per_second": {"HSE06": -7.5, "HISS": -9.2, "r²SCAN": -6.4, "r²SCAN+rVV10": -6.4, "RPBE": -4.3}, "spread_in_decades": 4.9, "rate_over_that_with_D_for_every_moving_H": 2.8}, "forward at 400 °C": {"log10_per_second": {"HSE06": 1.0, "HISS": 0.1, "r²SCAN": 1.7, "r²SCAN+rVV10": 1.7, "RPBE": 3.0}, "spread_in_decades": 2.9, "rate_over_that_with_D_for_every_moving_H": 2.0}, "reverse at 125 °C": {"log10_per_second": {"HSE06": -10.8, "HISS": -13.2, "r²SCAN": -10.9, "r²SCAN+rVV10": -10.9, "RPBE": -7.8}, "spread_in_decades": 5.4, "rate_over_that_with_D_for_every_moving_H": 1.8}, "reverse at 400 °C": {"log10_per_second": {"HSE06": -0.9, "HISS": -2.3, "r²SCAN": -0.9, "r²SCAN+rVV10": -0.9, "RPBE": 0.9}, "spread_in_decades": 3.2, "rate_over_that_with_D_for_every_moving_H": 1.8}}, "electrons_in_HSE06": {"gap of Si₀.₇₅Ge₀.₂₅, eV": 0.91, "start": {"iao_charges": {"H290": -0.09, "F291": -0.52, "H292": 0.44, "Si6": 0.15}}, "top": {"iao_charges": {"H290": -0.1, "F291": -0.57, "H292": 0.28, "Si6": 0.43}}, "end": {"iao_charges": {"H290": 0.05, "F291": -0.53, "H292": -0.04, "Si6": 0.61}}}, "ends_in_HSE06": {"start": [{"atom": "H290", "bonds_angstrom": {"Si6": 1.467}}, {"atom": "F291", "bonds_angstrom": {"H292": 0.964}}, {"atom": "H292", "bonds_angstrom": {"F291": 0.964}}, {"atom": "Si6", "bonds_angstrom": {"H290": 1.467, "Ge9": 2.362, "Ge16": 2.362, "Si5": 2.38}, "bond_angles_degrees": [104.6, 106.8, 109.1, 109.8, 110.4, 115.8]}], "end": [{"atom": "H290", "bonds_angstrom": {"H292": 0.743}}, {"atom": "F291", "bonds_angstrom": {"Si6": 1.612}}, {"atom": "H292", "bonds_angstrom": {"H290": 0.743}}, {"atom": "Si6", "bonds_angstrom": {"F291": 1.612, "Ge9": 2.341, "Ge16": 2.346, "Si5": 2.426}, "bond_angles_degrees": [106.8, 107.4, 108.6, 109.2, 110.6, 114.2]}]}, "near_atoms_in_HSE06_angstrom": {"start": {"H292": [0.75, 2.16, -0.24], "H290": [-0.13, -0.55, 0.07], "F291": [0.48, 1.75, 0.59], "Si6": [-0.55, -0.83, 1.45], "O213": [-1.04, 0.94, -1.82], "O276": [0.85, -1.08, -2.02], "Si131": [-0.68, -0.54, -2.35], "O161": [-1.87, -1.48, -1.83], "Ge16": [-1.35, 1.03, 2.66], "Si243": [2.18, -2.02, -1.65], "O111": [2.08, -2.72, -0.2], "O117": [-2.8, 2.04, -0.13], "Si257": [-2.18, 2.09, -1.62], "Ge9": [1.3, -1.6, 2.69], "O180": [1.2, 3.0, -1.4], "Si5": [-2.16, -2.58, 1.46], "O113": [3.13, 1.97, -0.21], "Si7": [-2.42, 2.65, 1.34], "O115": [-2.57, -3.2, -0.02], "Si203": [2.75, 2.52, -1.68], "O108": [-1.39, 3.87, 1.08], "O177": [-1.37, 3.48, -1.84], "Si185": [-2.86, -2.73, -1.52], "Si3": [3.29, 2.75, 1.22], "Si154": [0.1, 4.18, -1.73], "Si11": [1.51, 3.78, 2.44], "Si13": [-3.98, -1.59, 2.57], "Si8": [-0.15, 4.92, 1.16], "O112": [-5.23, -0.21, -0.44], "O118": [0.17, 5.2, -0.45], "O152": [-4.47, -2.41, -1.59], "Si2": [5.31, -0.5, 1.17], "Si228": [5.33, -1.18, -1.71]}, "top, those over 0.1 Å from the start": {"H292": [0.0, 0.0, 0.0], "H290": [-0.76, -0.54, -0.04], "F291": [0.95, 0.43, 0.71], "Si6": [-0.42, -0.72, 1.57], "Ge9": [1.37, -1.66, 2.76], "Si5": [-2.09, -2.51, 1.46], "O115": [-2.51, -3.09, -0.03], "O108": [-1.3, 3.79, 1.07]}, "end, those over 0.1 Å from the start": {"H292": [-2.55, -0.44, 0.26], "H290": [-3.16, -0.14, -0.04], "F291": [0.08, -0.32, 0.12], "Si6": [-0.48, -0.79, 1.56], "O276": [0.88, -1.07, -2.15], "O117": [-2.81, 2.13, -0.17], "O108": [-1.28, 3.81, 1.08]}}, "run_times": ["r²SCAN relaxation in our DFT code (289 atoms): 197 s on 16 vCPUs (AMD EPYC).", "r²SCAN single point with a search for lower states in our DFT code, 5 runs (289 to 291 atoms): 242 to 483 s each on 32 vCPUs (AMD EPYC, Intel Xeon).", "sketches of the reaction's routes from a model of springs: 4 s on 2 vCPUs (AMD EPYC).", "searches for saddles and their ends with a learned potential, and not DFT (291 atoms): 137 s on one shared H100.", "r²SCAN single point in our DFT code, 2 runs (291 atoms): 75 to 105 s each on 16 vCPUs (AMD EPYC 9R45).", "r²SCAN relaxation of a reaction's end in our DFT code, 5 runs (289 to 291 atoms): 180 to 406 s each on 16 vCPUs (AMD EPYC, AMD EPYC 9R45, Intel Xeon, Intel Xeon 6975P-C).", "r²SCAN elastic band in our DFT code (291 atoms): 2,092 s on 32 vCPUs (Intel Xeon).", "HSE06 relaxation in our DFT code (289 atoms): 642 s on 32 vCPUs (AMD EPYC).", "HSE06 single point with a search for lower states in our DFT code (289 atoms): 87 s on one H200.", "HSE06 relaxation of a reaction's end in our DFT code, 2 runs (291 atoms): 650 to 891 s each on 32 vCPUs (AMD EPYC 9755, Intel Xeon).", "HSE06 elastic band in our DFT code (291 atoms): 5,340 s on 60 vCPUs (AMD EPYC).", "HSE06 single point with a search for lower states in our DFT code, 4 runs (289 to 291 atoms): 81 to 91 s each on one H100.", "HSE06 relaxation of a reaction's end in our DFT code (289 atoms): 23 s on one H100.", "HISS single point with a search for lower states in our DFT code, 5 runs (289 to 291 atoms): 100 to 125 s each on one H100.", "RPBE single point with a search for lower states in our DFT code, 5 runs (289 to 291 atoms): 91 to 196 s each on 32 vCPUs (AMD EPYC, Intel Xeon).", "r²SCAN+rVV10 single point with a search for lower states in our DFT code, 5 runs (289 to 291 atoms): 119 to 404 s each on 32 vCPUs (AMD EPYC, AMD EPYC 9755, Intel Xeon).", "r²SCAN displacements of hydrogen in our DFT code, 3 runs (291 atoms): 662 to 1,708 s each on 16 vCPUs (AMD EPYC, Intel Xeon)."]}